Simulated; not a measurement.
{"formula": "Ba2ZnGa5", "space_group": "Cmcm", "property": "optical response and colour of a metal", "method": {"name": "r²SCAN", "program": "dft", "known_error": "In our tests on 21 metals, its reflectance near 633 nm missed the measured one by 4 percentage points in the median, but by 19 to 28 in copper, TiN and AuAl₂, and in an earlier test by 38 in VN."}, "notes": ["The spectrum is that of independent particles, without local fields or spin–orbit coupling. The free electrons' damping isn't calculated, but taken as 0.1 eV. The transitions between bands are smeared by 0.1 eV, and their lifetimes, which would smooth peaks and dips, are left out.", "A reflectance is a flat surface's at normal incidence, and the colour is that of its mirror reflection in daylight. They and ε are means over polarisations. The film is free-standing and has that mean ε, and the sunlight is AM1.5G. The sphere is far smaller than the wavelength, and a value for a range is a mean over photon energy.", "The lowest plasmon is taken as the first energy at which ε₁ rises through zero with an ε₂ under 2, or under 5 if that zero is sharp. The strongest peak of energy loss can lie far higher. Over 8 eV ε₁ often grazes zero, so the plasmon can be many eV wide, and another zero could have counted. Its energy hasn't been tested against measurement."], "structure": {"cell": {"a": 4.389, "b": 20.213, "c": 9.163}, "sites": [["Ba", "4a", 0, 0, 0], ["Ba", "4c", 0, 0.2177, 0.25], ["Zn", "4c", 0, 0.5714, 0.25], ["Ga", "4c", 0, 0.4248, 0.25], ["Ga", "8f", 0, 0.1637, 0.6142], ["Ga", "8f", 0, 0.3667, 0.5091]], "relaxed_in": "r²SCAN", "starting_structure": "a calculated one from the Alexandria database"}, "values": {"unscreened_plasma_energy_of_free_electrons_eV": 2.37, "least_unscreened_plasma_energy_over_polarisations_eV": 1.6, "polarisation_of_plasmon_and_onset": "along a", "lowest_plasmon_eV": 11.02, "interband_onset_eV": null, "reflectance_percent": {"450 nm": 53, "550 nm": 53, "633 nm": 52, "650 nm": 52}, "permittivity_at_633_nm": {"ε1": 4.4, "ε2": 22}, "interband_ε2": {"0.5 eV": 29, "0.75 eV": 26, "1 eV": 26, "1.25 eV": 26, "1.5 eV": 28, "2 eV": 21, "3 eV": 18, "5 eV": 5.2}, "colour_CIELAB": {"L*": 78, "a*": -1, "b*": 0, "C*": 1}, "sunlight_absorbed_by_an_opaque_piece_percent": 46, "daylight_through_a_10_nm_film_percent": 21, "width_of_hyperbolic_range_eV": 0.0, "absorption_of_a_small_sphere_in_water_um2_per_um3": {"400 to 700 nm": 13, "700 to 1350 nm": 4.5}, "mean_interband_ε2_from_800_to_2500_nm": 27}, "ground_state": {"method": "r²SCAN", "program": "dft", "energy_above_hull_meV_per_atom": 59, "magnetic_order": "none"}, "notes_on_the_results": {"notes": ["The free electrons' plasma energy is 2.37 eV (3.1 along a, 1.6 along b and 2.1 along c). The plasmon is given for light polarised along a, where the crystal conducts best. That polarisation's ε₁ first rises through zero at 0.50 eV, but with an ε₂ of 33 that is too damped to count as a plasmon. The lowest zero that is sharp, or has little loss, is the plasmon at 11.02 eV.", "For light polarised along a, the ε₂ of the transitions between bands is already over 1 at 0.3 eV, the lowest energy that is looked at, so no onset is given. A clear window, in which it stays under 1 just above the plasmon, is looked for only where the plasmon lies under 5 eV.", "At 633 nm, depending on the polarisation, it reflects 53% along a, 48% along b and 55% along c, a contrast of 7 points.", "The absorption of a small sphere of it in water has no strong, clear peak between 0.5 and 5 eV, but rises to 100 μm² per μm³ by 5 eV. The sphere's plasmon needs ε₁ near −3.5 and a small ε₂.", "From 2.29 eV to 3.05 eV, ε₁ is negative for one polarisation and positive for another, and that is the widest of several such stretches. But to count as hyperbolic it has to be larger in size than ε₂ in both, and no such range is 0.05 eV wide. Within that stretch it comes nearest at 2.88 eV, where ε is −4.8 + 19i along a, 1.4 + 14i along b and −1.3 + 20i along c."]}, "run_times": {"this_property": ["r²SCAN single point with independent-particle optics (16 atoms, 160 k-points, 80-point k-mesh for the optics, 232 bands, k·p interpolation between the k-points): 64 s on 16 vCPUs (AMD EPYC)."]}}